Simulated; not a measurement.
{"formula": "CsZnCmS3", "space_group": "Cmcm", "property": "orbital make-up of the electronic states", "method": {"name": "r²SCAN+rVV10, with Löwdin's projections of the states", "program": "our DFT code", "known_error": "In our tests on 61 crystals, our DFT code and VASP agreed within 0.05 eV on a centre and 1 point on a share nine times in ten, but another choice of orbitals often changes a share by 10 to 60% of itself, and typically moves a centre by 0.1 eV, or by 0.3 for an early metal's d and 0.7 for a metal's p."}, "notes": ["Our DFT code projects the states on free atoms' orbitals, made orthogonal by Löwdin's method, and our own script averages over energy, so counts and shares are approximate.", "A shell's centre is the mean energy of the middle 80% of its filled states, over all its element's atoms, and its marks are the means around their 10% and 90% points. Its count includes its share of the bonds, so a formally empty shell has one too.", "In our tests against measurement (in arXiv:1505.05245 and arXiv:2007.11150), r²SCAN put the d states of Zn and Cd 1.6 to 3.2 eV too high.", "Energies are from the valence-band top, and states are counted down to −12 eV, or −17 for Cs 5p, Zn 3d, Cm 6d and S 3p. A shell may have gaps between its marks, so its centre is a mean and needn't be a level. Weight in a distant band can pull a mark far out, and the centre too.", "In reality the 5f states of Cm are much changed by spin–orbit coupling and by correlation, which are left out, so their figures are only a rough guide.", "The shares of the highest filled and the lowest empty state are means over any states that are degenerate with them. Those within 0.3 eV can differ, since a flatter band nearby can outweigh that state.", "The rest of the states lies in shells that aren't named, such as most elements' outer s, or in no orbital, as between the atoms. Most metals' empty p shells aren't projected on, so their neighbours' counts and shares take in part of that weight.", "The empty d shell of Cs isn't projected on, so the other atoms' shares take in part of that weight.", "The d shell of Cm is wide enough to take in part of the neighbours' states, so its weight in the filled states can be too high.", "These states are calculated without spin–orbit coupling, which would split Cs 5p.", "The remaining notes are on the crystal's structure and ground state.", "Nearly all the compounds of Cm from which the hull is built are copies of like elements' compounds, so a missing competing phase is likelier than usual.", "The gap in r²SCAN+rVV10 is typically 20 to 30% too narrow, by our tests.", "With spin–orbit coupling a gap in r²SCAN+rVV10 is usually too narrow, so it needn't be nearer the real one than the gap without.", "r²SCAN+rVV10 can choose the wrong magnetic order, or give one to a crystal that really has none."], "values": {"filled_shells": {"Cs 5p": {"electrons_per_atom": 6.0, "centre_eV": -7.58, "lower_mark_eV": -7.9, "upper_mark_eV": -7.2}, "Zn 3d": {"electrons_per_atom": 10.0, "centre_eV": -6.17, "lower_mark_eV": -6.3, "upper_mark_eV": -5.8}, "Cm 6d": {"electrons_per_atom": 2.0, "centre_eV": null, "lower_mark_eV": null, "upper_mark_eV": -1.1}, "Cm 5f": {"electrons_per_atom": 7.2, "centre_eV": -1.92, "lower_mark_eV": -2.3, "upper_mark_eV": -0.9}, "S 3p": {"electrons_per_atom": 4.9, "centre_eV": -1.75, "lower_mark_eV": -3.8, "upper_mark_eV": -0.4}}, "shares_within_0.3_eV_of_the_valence_band_top_percent": {"S 3p": 79, "Cm 5f": 16, "Zn 3d": 1, "Cm 6d": 1, "the rest": 3}, "shares_within_0.3_eV_of_the_conduction_band_bottom_percent": {"Cm 5f": 66, "Cm 6d": 18, "S 3p": 4, "the rest": 12}, "shares_of_the_highest_filled_state_percent": {"S 3p": 80, "Cm 5f": 16, "Zn 3d": 2, "the rest": 2}, "shares_of_the_lowest_empty_state_percent": {"Cm 5f": 40, "Cm 6d": 16, "S 3p": 7, "the rest": 37}}, "structure": {"cell": {"a": 4.051, "b": 15.24, "c": 10.72}, "sites": [["Cs", "4c", 0, 0.2615, 0.25], ["Zn", "4c", 0, 0.5415, 0.25], ["Cm", "4a", 0, 0, 0], ["S", "4c", 0, 0.95, 0.25], ["S", "8f", 0, 0.3822, 0.5647]], "relaxed_in": "r²SCAN+rVV10", "starting_structure": "a guess, made by putting other elements into another crystal's structure, with its cell estimated from like compounds, by learned potentials and a fit to DFT's volumes"}, "ground_state": {"method": "r²SCAN+rVV10", "program": "our DFT code", "energy_above_hull_meV_per_atom": 0, "magnetic_order": "antiferromagnetic"}, "notes_on_the_results": {"notes": ["Part of Cm 6d lies far down, among the s bands, which pull its lower mark down to −11.8 eV, and can pull its centre too, which comes out at −3.84 eV, so neither is given as a value.", "The highest energy at which Cs 5p holds most of the states is −7.17 eV, and the next band begins 0.80 eV above that."]}, "run_times": {"this_property": ["Our DFT code, r²SCAN+rVV10 single point with density of states (24 atoms, 48 k-points, 336-point k-mesh for the density of states, spin-polarised): 3.5 min on 16 vCPUs (Intel Xeon)."]}}